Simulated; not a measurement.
{"title": "On fluorinated α-Al₂O₃(0001), with 15.3 F per nm², SiCl₃(CH₃) hands one Cl to one Al atom, and leaves with one of the surface's halogen atoms", "sort": "barrier of a ligand exchange", "process": "A model of a step in thermal atomic layer etching. Materials and reagents are varied systematically, so this pair needn't be a known or workable etch.", "equation": "F* + SiCl₃(CH₃) → Cl* + SiFCl₂(CH₃)", "notation": "A star marks what is bound to the surface. Each gas is the one written molecule, though some would condense or form dimers, as those of Al and Ga do strongly.", "surface": "fluorinated α-Al₂O₃(0001), with 15.3 F per nm². The reacting atom is one of the top Al atoms, chosen for its bonds to F. It starts with 3 O and 3 F as neighbours, of which no F is terminal. Only paths that hand the ligand to that atom were searched.", "series": [{"series": "On fluorides and fluorinated surfaces, SiCl₃(CH₃) hands one Cl to a metal atom, and leaves with one of the surface's halogen atoms", "what_changes": "the surface", "here": "fluorinated α-Al₂O₃(0001), with 15.3 F per nm²"}, {"series": "On surfaces of Al₂O₃ that end in a halide, SiCl₃(CH₃) hands one Cl to a metal atom, and leaves with one of the surface's halogen atoms", "what_changes": "the face or the site", "here": "fluorinated α-Al₂O₃(0001), with 15.3 F per nm²"}, {"series": "On fluorinated α-Al₂O₃(0001), with 15.3 F per nm², a reagent hands one Cl to one Al atom, and leaves with one of the surface's halogen atoms", "what_changes": "the reagent", "here": "SiCl₃(CH₃)"}, {"series": "On fluorinated α-Al₂O₃(0001), with 15.3 F per nm², a compound of Si hands one Cl to one Al atom, and leaves with one of the surface's halogen atoms", "what_changes": "the ligands that stay", "here": "SiCl₃(CH₃)"}], "method": {"slab": "The slab was cut from the bulk crystal, with 4 Al–O₃–Al layers, of which the lowest is held. Each outer Al and its three O were replaced by three F. Its back has the same ending, which is held too. For this record DFT relaxed all but the 28 held atoms of the slab's 126 (Al₄₂O₄₂F₄₂), in a periodic cell of 12.58 by 12.58 Å at 120° (1.37 nm²) that is 25 Å high.", "dft": "Plane-wave PAW DFT, with a cutoff of 570 eV (around which the plane waves fade out), the Γ point alone, Gaussian smearing of 0.02 eV and a dipole correction. Each gas is one molecule in a box, at the same cutoff. Structures were converged on r²SCAN+rVV10's own forces, to 0.03 eV/Å unless a doubt says otherwise, by our optimiser, in which a learned potential only chooses the next point. Each energy is then a single point with a search for lower electronic states, magnetic ones included. The values in HSE06-D3(BJ), rev-vdW-DF2, RPBE and ωB97M-V are such single points on r²SCAN+rVV10's structures, and not those methods' own minima or saddles. RPBE has no dispersion term, so can put a state that dispersion binds, as it does a large adsorbed molecule, far too high.", "search": "Paths were searched with the potential PET-MAD (PET-MAD-S 1.6, learned from r²SCAN without spin), with D3(BJ) added. From 48 choices of reacting atoms it relaxed 208 poses with the bonds half made, tried to climb from 32 of them to saddles, and drove the bonds from 20 other starts, and found 48 paths, repeats included. The choices were of these sorts: Si goes to a bridging F of the same Al atom; Si goes to a bridging F that isn't bonded to that Al atom. 7 of the lowest paths were then tried in DFT. The record gives one that runs downhill from the gas if there is one, and otherwise the lowest, preferring those without side reactions. Each saddle has a negative curvature in DFT, and was followed down on both sides. A lower path, or another reaction altogether, may exist. Any barrier between the gas and the path's start wasn't searched for in DFT. Where a path's products lie above its saddle, it was ranked mostly by their energy in the potential. The potential also searched for deeper bound states, from about 30 starts in which the ligand had already passed. By the potential, none was deep enough for its rise to the products to exceed the path's largest.", "zero_point_terms": "They are harmonic, from the vibrations of 16 atoms at and around the reacting bonds, with all the others held.", "warnings": "The optimiser's points go through the program's interface for dynamics, which can warn of a trajectory's energy whenever the search jumps to an unrelated structure. A real change of electronic state at a given structure shows against its single point, and is then listed as a doubt."}, "known_errors": ["This sort missed our check against the temperatures at which chlorosilanes begin to exchange Cl for F on fluoride powders, which tests only an order. Over 14 cases, the path's highest point over the free reagent in r²SCAN+rVV10 put 16 of 22 like pairs (73%) in the measured order, where the mark was 75% and chance gives 50%. No other reagent or sort of surface was tested. Si(CH₃)₄, which doesn't react, lay above SiCl₄ on 5 of the 5 fluorides that have both values, where the mark was 5 of 6. No single step's measured barrier was found.", "A search with twice the effort and another seed led DFT to a highest saddle or a product over 0.1 eV lower in 8 of 28 repeated cases (by up to 1.19 eV), and to another sort of outcome in 3. On bare oxides alone, it found a lower one in 4 of 7. A finer k-mesh changed 14 cases' energies by 0.003 eV on average (0.4% of their mean size), and by at most 0.01.", "Molecules and crystals passed our check of the changes between like cases, against measured or tabulated enthalpies, which include the vibrations that these energies lack. r²SCAN+rVV10's mean errors, with their shares of the enthalpies' mean size, were 0.17 eV (5%) for 19 sublimations of halides, 0.10 eV (9%) for 13 gaseous dimers and adducts, 0.31 eV (33%) for 9 gas reactions that each exchange two to four F for Cl (half of it from InF₃ alone) and 0.33 eV (35%) for 4 reactions that form gaseous acetylacetonates. In the first two groups its values mostly lie above the enthalpies. On r²SCAN+rVV10's structures the four shares were 4, 8, 50 and 52% in HSE06-D3(BJ); 11, 10, 39 and 46% in rev-vdW-DF2; 43, 42, 41 and 53% in RPBE; 4, 5, 35 and 24% in ωB97M-V.", "Energies are electronic ones, extrapolated to no smearing, with no zero-point, thermal or entropy terms and no spin–orbit coupling. They hold for this slab and coverage, and the slab's size wasn't varied for this case."], "doubts": ["Its metal atoms are sixfold, under a closed layer of bridging F, so it's probably far less reactive than a rough fluorinated surface.", "Some of these results are doubtful; see the notes after them."], "reacting_bonds": {"site_and_mechanism": "Si goes to a bridging F of the same Al atom", "bonds_to_form": ["Cl129–Al104", "Si127–F116"], "bonds_to_break": ["Si127–Cl129"], "bonds_free_to_break_or_stay": ["F116–Al104"]}, "outcome": "Two saddles were found on the path.", "values": [{"quantity": "barrier", "definition": "The energy of saddle 2 less that of the adsorbed complex. It's the path's largest rise from a minimum to a later saddle. The path itself starts 2.59 eV above the latter, and no barrier between those two was calculated.", "eV": {"r²SCAN+rVV10": 3.06, "HSE06-D3(BJ)": 3.12, "rev-vdW-DF2": 2.74, "RPBE": 2.4, "ωB97M-V": 3.01}, "agreement": "The slab's 4 methods with dispersion span 0.38 eV, or 12% of r²SCAN+rVV10's value.", "zero_point_term_to_add_eV": {"r²SCAN+rVV10": -0.01}}, {"quantity": "saddle's energy from the gas", "definition": "The energy of saddle 2 less that of the reactants apart. It's negative where the saddle lies below the gas's level.", "eV": {"r²SCAN+rVV10": 2.73, "HSE06-D3(BJ)": 2.67, "rev-vdW-DF2": 2.46, "RPBE": 2.58, "ωB97M-V": 2.65}, "agreement": "The slab's 4 methods with dispersion agree on the sign, and span 0.27 eV, or 10% of r²SCAN+rVV10's value. RPBE, without dispersion, has the same sign as r²SCAN+rVV10.", "zero_point_term_to_add_eV": {"r²SCAN+rVV10": 0.0}}, {"quantity": "reverse barrier", "definition": "The energy of saddle 2 less that of the path's end. It's the largest such rise on the way back from the path's end.", "eV": {"r²SCAN+rVV10": 1.02, "HSE06-D3(BJ)": 1.05, "rev-vdW-DF2": 0.93, "RPBE": 0.87, "ωB97M-V": 1.07}, "agreement": "The slab's 4 methods with dispersion span 0.14 eV, or 14% of r²SCAN+rVV10's value.", "zero_point_term_to_add_eV": {"r²SCAN+rVV10": 0.0}}, {"quantity": "largest rise", "definition": "Each method's own largest rise from one state to a later one, between the reactants and the products, among the states that it calculated. In r²SCAN+rVV10 it's from the adsorbed complex to saddle 2.", "eV": {"r²SCAN+rVV10": 3.06, "HSE06-D3(BJ)": 3.12, "rev-vdW-DF2": 2.74, "RPBE": 2.58, "ωB97M-V": 3.01}, "agreement": "The slab's 4 methods with dispersion span 0.38 eV, or 12% of r²SCAN+rVV10's value.", "zero_point_term_to_add_eV": {"r²SCAN+rVV10": -0.01}}, {"quantity": "adsorption energy", "definition": "The energy of the adsorbed complex less that of the reactants apart. It's negative where the gas binds, before it reacts. Only places near the reacting sites were searched.", "eV": {"r²SCAN+rVV10": -0.33, "HSE06-D3(BJ)": -0.45, "rev-vdW-DF2": -0.29, "RPBE": 0.18, "ωB97M-V": -0.36}, "agreement": "The slab's 4 methods with dispersion agree on the sign, and span 0.16 eV, or 48% of r²SCAN+rVV10's value. RPBE, without dispersion, has the opposite sign to r²SCAN+rVV10.", "zero_point_term_to_add_eV": {"r²SCAN+rVV10": 0.01}}, {"quantity": "reaction energy", "definition": "The energy of the products apart less that of the reactants apart. It's negative where the step releases energy. The surface after was relaxed from this path's end, and may not be in its lowest form.", "eV": {"r²SCAN+rVV10": 2.35, "HSE06-D3(BJ)": 2.28, "rev-vdW-DF2": 2.04, "RPBE": 1.51, "ωB97M-V": 2.24}, "agreement": "The slab's 4 methods with dispersion agree on the sign, and span 0.31 eV, or 13% of r²SCAN+rVV10's value. RPBE, without dispersion, has the same sign as r²SCAN+rVV10.", "zero_point_term_to_add_eV": {"r²SCAN+rVV10": -0.02}}, {"quantity": "reaction energy before anything leaves", "definition": "The energy of the path's end less that of the reactants apart.", "eV": {"r²SCAN+rVV10": 1.72, "HSE06-D3(BJ)": 1.62, "rev-vdW-DF2": 1.52, "RPBE": 1.7, "ωB97M-V": 1.59}, "agreement": "The slab's 4 methods with dispersion agree on the sign, and span 0.20 eV, or 12% of r²SCAN+rVV10's value. RPBE, without dispersion, has the same sign as r²SCAN+rVV10.", "zero_point_term_to_add_eV": {"r²SCAN+rVV10": 0.01}}, {"quantity": "desorption energy of what leaves", "definition": "The energy of the products apart less that of the path's end. It includes the surface's relaxation afterwards, and no barrier to it was searched for.", "eV": {"r²SCAN+rVV10": 0.63, "HSE06-D3(BJ)": 0.66, "rev-vdW-DF2": 0.51, "RPBE": -0.19, "ωB97M-V": 0.65}, "agreement": "The slab's 4 methods with dispersion agree on the sign, and span 0.15 eV, or 24% of r²SCAN+rVV10's value. RPBE, without dispersion, has the opposite sign to r²SCAN+rVV10.", "zero_point_term_to_add_eV": {"r²SCAN+rVV10": -0.02}}, {"quantity": "reaction energy once the surface has settled", "definition": "The same equation's energy, with the surface after in the lowest form that a separate search found for the ligand on that atom. It was relaxed by DFT, at a cutoff of 570 eV throughout, and no path to it was calculated. This record's doubts don't cover that form.", "eV": {"r²SCAN+rVV10": 0.63, "rev-vdW-DF2": 0.64, "RPBE": 0.85, "HSE06-D3(BJ)": 0.53, "ωB97M-V": 0.57}, "agreement": "The slab's 4 methods with dispersion agree on the sign, and span 0.11 eV, or 17% of r²SCAN+rVV10's value. RPBE, without dispersion, has the same sign as r²SCAN+rVV10."}], "rate_constants": {"about": "log₁₀ of rates in s⁻¹ over one saddle at one site, by harmonic transition-state theory. Each takes its method's energies, and r²SCAN+rVV10's quantum vibrations of the atoms that the zero-point terms cover, with those under 50 cm⁻¹ raised to that. The spread is that of the methods with dispersion. It isn't the whole error, since tunnelling, other paths, anharmonic motion and the other atoms' entropy are left out. None is given where a barrier is too low for the theory, or from a molecule that the method binds by under 3kT. They haven't been checked against measurements, and aren't rates of growth or etching.", "tables": [{"of": "From the gas over saddle 2. It's for a free site and an ideal gas at 1 Torr, and holds while adsorbed molecules mostly desorb again. None is given where they would mostly fill the site.", "rates": [{"celsius": 150, "log10_per_second": {"r²SCAN+rVV10": -32.0, "HSE06-D3(BJ)": -31.3, "rev-vdW-DF2": -28.8, "RPBE": -30.2, "ωB97M-V": -31.1}, "spread_in_decades": 3.2}, {"celsius": 250, "log10_per_second": {"r²SCAN+rVV10": -25.6, "HSE06-D3(BJ)": -25.0, "rev-vdW-DF2": -23.0, "RPBE": -24.1, "ωB97M-V": -24.8}, "spread_in_decades": 2.6}, {"celsius": 350, "log10_per_second": {"r²SCAN+rVV10": -21.2, "HSE06-D3(BJ)": -20.7, "rev-vdW-DF2": -19.0, "RPBE": -20.0, "ωB97M-V": -20.6}, "spread_in_decades": 2.2}]}, {"of": "From the adsorbed complex over saddle 2. The molecule can desorb instead, so this doesn't rank gases by how readily they react.", "rates": [{"celsius": 150, "log10_per_second": {"r²SCAN+rVV10": -24.0, "HSE06-D3(BJ)": -24.7, "rev-vdW-DF2": -20.3, "RPBE": null, "ωB97M-V": -23.4}, "spread_in_decades": 4.4}, {"celsius": 250, "log10_per_second": {"r²SCAN+rVV10": -17.1, "HSE06-D3(BJ)": -17.6, "rev-vdW-DF2": -14.0, "RPBE": null, "ωB97M-V": -16.6}, "spread_in_decades": 3.6}, {"celsius": 350, "log10_per_second": {"r²SCAN+rVV10": -12.3, "HSE06-D3(BJ)": -12.8, "rev-vdW-DF2": -9.8, "RPBE": null, "ωB97M-V": -11.9}, "spread_in_decades": 3.0}]}, {"of": "Backwards from the path's end over saddle 2. The molecule can desorb instead, so this doesn't rank gases by how readily they react.", "rates": [{"celsius": 150, "log10_per_second": {"r²SCAN+rVV10": -0.1, "HSE06-D3(BJ)": -0.4, "rev-vdW-DF2": 0.9, "RPBE": null, "ωB97M-V": -0.7}, "spread_in_decades": 1.6}, {"celsius": 250, "log10_per_second": {"r²SCAN+rVV10": 2.2, "HSE06-D3(BJ)": 2.0, "rev-vdW-DF2": 3.0, "RPBE": null, "ωB97M-V": 1.8}, "spread_in_decades": 1.2}, {"celsius": 350, "log10_per_second": {"r²SCAN+rVV10": 3.8, "HSE06-D3(BJ)": 3.6, "rev-vdW-DF2": 4.5, "RPBE": null, "ωB97M-V": 3.4}, "spread_in_decades": 1.1}]}]}, "states": {"about": "All of these are r²SCAN+rVV10's, unless a key names another method. An atom's number is its place in the cell, and a bonded neighbour is any atom within about 1.3 times the sum of the covalent radii, which at a saddle can be a mere contact. Energies count from the surface before the step, with any arriving gas far away. An imaginary wavenumber is from DFT's curvature along a direction that the optimiser's model gave, so its size is a lower limit. Stiff vibrations are the harmonic ones above 1300 cm⁻¹, of the atoms around the reacting bonds alone. A slab's gap and edges are those of the whole thin slab at its k-points, surface states and underside included, so they aren't the material's own. Where a molecule has no bound empty level, its LUMO is a state of its box. The dipole is the whole cell's, and is positive where its positive end is on top.", "in_order": [{"state": "the surface before the step", "is": "a minimum", "lengths_Å": {"F116–Al104": 1.76}, "bonded_neighbours_Å": {"Al104": "F113 1.76, F116 1.76, F120 1.76, O79 1.92, O74 1.92, O73 1.92", "F116": "Al104 1.76, Al96 1.84"}, "bader_charges_e": {"Al104": 2.62, "F116": -0.89}, "gap_eV": {"r²SCAN+rVV10": 7.71, "HSE06-D3(BJ)": 8.7}, "band_edges_from_the_vacuum_eV": {"r²SCAN+rVV10": {"highest_filled": -9.32, "lowest_empty": -1.61}, "HSE06-D3(BJ)": {"highest_filled": -10.19, "lowest_empty": -1.5}}, "dipole_e_Å": -0.04}, {"state": "the arriving gas", "is": "a molecule of SiCH₃Cl₃", "lengths_Å": {"Si127–Cl129": 2.04}, "stiff_vibrations_per_cm": [1443, 1444, 3043, 3127, 3128], "bonded_neighbours_Å": {"Si127": "C131 1.84, Cl129 2.04, Cl128 2.04, Cl130 2.04", "Cl129": "Si127 2.04"}, "bader_charges_e": {"Si127": 2.99, "Cl129": -0.78}, "homo_lumo_gap_eV": {"r²SCAN+rVV10": 7.48, "HSE06-D3(BJ)": 8.03}}, {"state": "the adsorbed complex", "is": "a minimum off the path, the lowest that was found with the gas whole, which may lie at another site", "energy_eV": -0.33, "lengths_Å": {"Si127–Cl129": 2.04, "H133–F108": 2.52, "Cl129–Al104": 3.81}, "stiff_vibrations_per_cm": [1439, 1443, 3041, 3123, 3147], "bonded_neighbours_Å": {"Al104": "F116 1.76, F113 1.76, F120 1.76, O74 1.92, O79 1.92, O73 1.92", "F108": "Al100 1.76, Al93 1.85", "Si127": "C131 1.84, Cl130 2.04, Cl128 2.04, Cl129 2.04", "Cl129": "Si127 2.04", "H133": "C131 1.09"}, "bader_charges_e": {"Al104": 2.62, "F108": -0.89, "Si127": 2.99, "Cl129": -0.77, "H133": 0.06, "sum over the atoms from the gas": 0.02}, "gap_eV": {"r²SCAN+rVV10": 6.42, "HSE06-D3(BJ)": 7.18}, "dipole_e_Å": -0.18}, {"state": "the path's start", "is": "a minimum", "energy_eV": 2.27, "lengths_Å": {"Cl129–Al104": 4.2, "Si127–F116": 5.24, "Si127–Cl129": 2.05, "F116–Al104": 1.62}, "other_bonds_since_the_reactants": "Al104–F110 formed, and O73–Al104, O74–Al104, O79–Al104, Al95–F110 and Al96–F116 parted"}, {"state": "saddle 1", "is": "a saddle", "energy_eV": 2.35, "lengths_Å": {"Cl129–Al104": 3.15, "Si127–F116": 3.34, "Si127–Cl129": 2.07, "F116–Al104": 1.63}, "angles_deg": {"Si127–Cl129–Al104": 102, "F116–Al104–Cl129": 70, "Cl129–Si127–F116": 62, "Al104–F116–Si127": 107}, "imaginary_wavenumber_per_cm": 25, "stiff_vibrations_per_cm": [1439, 1446, 3034, 3123, 3135], "bonded_neighbours_Å": {"Al104": "F116 1.63, F120 1.69, F113 1.72, F110 1.78", "F116": "Al104 1.63", "Si127": "C131 1.83, Cl130 2.03, Cl128 2.04, Cl129 2.07", "Cl129": "Si127 2.07"}, "bader_charges_e": {"Al104": 2.63, "F116": -0.87, "Si127": 2.99, "Cl129": -0.77}, "gap_eV": {"r²SCAN+rVV10": 6.45, "HSE06-D3(BJ)": 7.28}, "dipole_e_Å": 0.27, "other_bonds_since_the_reactants": "Al104–F110 formed, and O73–Al104, O74–Al104, O79–Al104, Al95–F110 and Al96–F116 parted"}, {"state": "intermediate 1", "is": "a minimum", "energy_eV": 2.3, "lengths_Å": {"Cl129–Al104": 2.52, "Si127–F116": 3.09, "Si127–Cl129": 2.12, "F116–Al104": 1.65}, "other_bonds_since_the_reactants": "Al104–F110 formed, and O73–Al104, O74–Al104, O79–Al104, Al95–F110 and Al96–F116 parted"}, {"state": "saddle 2", "is": "a saddle", "energy_eV": 2.73, "lengths_Å": {"Cl129–Al104": 2.19, "Si127–F116": 1.88, "Si127–Cl129": 2.48, "F116–Al104": 1.79}, "angles_deg": {"Si127–Cl129–Al104": 85, "F116–Al104–Cl129": 81, "Cl129–Si127–F116": 72, "Al104–F116–Si127": 119}, "imaginary_wavenumber_per_cm": 78, "stiff_vibrations_per_cm": [1437, 1445, 3041, 3120, 3142], "bonded_neighbours_Å": {"Al104": "F120 1.69, F113 1.72, F116 1.79, F110 1.87, Cl129 2.19", "F116": "Al104 1.79, Si127 1.88", "Si127": "C131 1.84, F116 1.88, Cl130 2.04, Cl128 2.07, Cl129 2.48", "Cl129": "Al104 2.19, Si127 2.48"}, "bader_charges_e": {"Al104": 2.62, "F116": -0.9, "Si127": 2.96, "Cl129": -0.75}, "gap_eV": {"r²SCAN+rVV10": 5.18, "HSE06-D3(BJ)": 6.31}, "dipole_e_Å": 0.59, "other_bonds_since_the_reactants": "Al104–F110 formed, and O73–Al104, O74–Al104, O79–Al104 and Al96–F116 parted"}, {"state": "the path's end", "is": "a minimum", "energy_eV": 1.72, "lengths_Å": {"Cl129–Al104": 2.09, "Si127–F116": 1.67, "Si127–Cl129": 3.56, "F116–Al104": 1.99}, "stiff_vibrations_per_cm": [1439, 1441, 3041, 3124, 3139], "bonded_neighbours_Å": {"Al104": "F120 1.70, F113 1.72, F110 1.91, F116 1.99, Cl129 2.09", "F116": "Si127 1.67, Al104 1.99", "Si127": "F116 1.67, C131 1.82, Cl130 2.01, Cl128 2.02", "Cl129": "Al104 2.09"}, "bader_charges_e": {"Al104": 2.6, "F116": -0.91, "Si127": 3.08, "Cl129": -0.8}, "gap_eV": {"r²SCAN+rVV10": 6.44, "HSE06-D3(BJ)": 7.43}, "dipole_e_Å": 0.87, "other_bonds_since_the_reactants": "Al104–F110 formed, and O73–Al104, O74–Al104, O79–Al104 and Al96–F116 parted"}, {"state": "the surface after the step", "is": "a minimum", "lengths_Å": {"Cl129–Al104": 2.05}, "bonded_neighbours_Å": {"Al104": "F120 1.69, F113 1.71, F110 1.78, Cl129 2.05", "Cl129": "Al104 2.05"}, "bader_charges_e": {"Al104": 2.59, "Cl129": -0.8}, "gap_eV": {"r²SCAN+rVV10": 6.49, "HSE06-D3(BJ)": 7.53}, "band_edges_from_the_vacuum_eV": {"r²SCAN+rVV10": {"highest_filled": -8.24, "lowest_empty": -1.74}, "HSE06-D3(BJ)": {"highest_filled": -9.15, "lowest_empty": -1.62}}, "dipole_e_Å": 0.34, "other_bonds_since_the_reactants": "Al104–F110 formed, and O73–Al104, O74–Al104, O79–Al104 and Al95–F110 parted"}, {"state": "the leaving gas", "is": "a molecule of SiCH₃Cl₂F", "lengths_Å": {"Si127–F116": 1.58}, "stiff_vibrations_per_cm": [1444, 1446, 3045, 3125, 3131], "bonded_neighbours_Å": {"F116": "Si127 1.58", "Si127": "F116 1.58, C131 1.83, Cl128 2.03, Cl130 2.03"}, "bader_charges_e": {"F116": -0.87, "Si127": 3.1}, "homo_lumo_gap_eV": {"r²SCAN+rVV10": 7.91, "HSE06-D3(BJ)": 8.28}}]}, "structures": {"about": "Positions in Å of the reacting groups and the atoms that hold them, with the vacuum along +z. The minima and saddles are r²SCAN+rVV10's. The slab is periodic in its plane, so two bonded atoms may be printed a cell apart.", "the path's start": "Al104 1.04 1.26 13.22; F110 2.42 2.11 12.50; F113 1.54 -0.18 12.44; F116 1.07 1.33 14.83; F120 -0.42 1.62 12.47; Si127 -2.36 5.14 15.94; Cl128 -2.65 7.08 15.39; Cl129 -0.50 4.56 15.30; Cl130 -2.38 5.04 17.97; C131 -3.65 4.05 15.21; H132 -4.64 4.35 15.57; H133 -3.63 4.12 14.13; H134 -3.47 3.01 15.50", "saddle 1": "Al104 1.05 1.19 13.27; F110 2.40 2.12 12.58; F113 1.55 -0.19 12.37; F116 1.01 0.76 14.84; F120 -0.40 1.61 12.50; Si127 -0.95 2.97 16.39; Cl128 -1.90 4.60 17.15; Cl129 0.47 3.70 15.08; Cl130 0.02 2.01 17.90; C131 -2.13 1.87 15.52; H132 -2.94 1.59 16.20; H133 -2.56 2.40 14.66; H134 -1.64 0.96 15.18", "saddle 2": "Al104 0.98 1.15 13.29; F110 2.40 2.01 12.42; F113 1.57 -0.22 12.43; F116 0.11 0.12 14.47; F120 -0.38 1.65 12.41; Si127 -0.39 0.86 16.12; Cl128 -0.04 1.98 17.83; Cl129 1.30 2.36 15.09; Cl130 -0.15 -1.01 16.90; C131 -2.04 1.37 15.50; H132 -2.71 1.51 16.35; H133 -1.98 2.31 14.95; H134 -2.45 0.61 14.83", "the path's end": "Al104 0.98 1.15 13.33; F110 2.40 1.98 12.35; F113 1.55 -0.23 12.47; F116 -0.26 -0.10 14.24; F120 -0.36 1.68 12.44; Si127 -1.32 -0.06 15.52; Cl128 -0.21 -0.56 17.13; Cl129 1.52 2.05 15.14; Cl130 -2.63 -1.53 15.10; C131 -2.07 1.60 15.59; H132 -2.90 1.59 16.30; H133 -1.34 2.34 15.92; H134 -2.46 1.88 14.61"}, "notes_on_the_results": {"doubts": ["The path's start lies 2.59 eV above the adsorbed complex. No path up to it was converged, so a higher saddle may lie there.", "By the surface after the step, Al104 has lost 3 further bonds and risen 1.8 Å. So this path also pulls that atom from its site, and says little about the step at a more open one.", "This path leaves the surface 1.72 eV above its lowest form, so its reaction energy, and any rise to its products, overstate what the exchange has to cost."]}, "run_times": ["search for a molecule's low forms with the learned potential OrbMol-v2, 2 runs (8 atoms): 15 to 17 s each on 8 vCPUs (AMD EPYC, Intel Xeon).", "search for the step's paths with the learned potential PET-MAD and D3(BJ) (134 atoms): 4,667 s on 16 vCPUs (AMD EPYC).", "r²SCAN+rVV10 relaxation, with the learned potential PET-MAD choosing the steps, 6 runs (126 to 134 atoms): 31 to 111 s each on 16 vCPUs (AMD EPYC, Intel Xeon).", "r²SCAN+rVV10 single point, with a search for lower electronic states, 11 runs (126 to 134 atoms): 44 to 197 s each on 16 vCPUs (AMD EPYC, Intel Xeon).", "r²SCAN+rVV10 relaxation of a molecule in the DFT code, with the learned potential PET-MAD choosing the steps, 3 runs (8 atoms): 45 to 61 s each on 8 vCPUs (AMD EPYC, Intel Xeon).", "r²SCAN+rVV10 single point of a molecule in the DFT code, with a search for lower electronic states, 5 runs (8 atoms): 37 to 70 s each on 8 vCPUs (AMD EPYC, Intel Xeon).", "r²SCAN+rVV10 search for saddles and their ends in the DFT code, with the learned potential PET-MAD choosing the steps (134 atoms): 4,760 s on 16 vCPUs (Intel Xeon).", "rev-vdW-DF2 single point of a molecule in the DFT code, with a search for lower electronic states, 4 runs (8 atoms): 39 to 59 s each on 8 vCPUs (AMD EPYC, Intel Xeon).", "RPBE single point of a molecule in the DFT code, with a search for lower electronic states, 4 runs (8 atoms): 15 to 33 s each on 8 vCPUs (AMD EPYC, Intel Xeon).", "HSE06-D3(BJ) single point of a molecule in the DFT code, with a search for lower electronic states, 4 runs (8 atoms): 32 to 56 s each on 8 vCPUs (AMD EPYC, Intel Xeon).", "ωB97M-V single point of a molecule in the DFT code, with a search for lower electronic states, 2 runs (8 atoms): 140 to 229 s each on 8 vCPUs (AMD EPYC, Intel Xeon).", "rev-vdW-DF2 single point, with a search for lower electronic states, 2 runs (126 atoms): 33 to 46 s each on 16 vCPUs (AMD EPYC).", "RPBE single point, with a search for lower electronic states, 2 runs (126 atoms): 21 to 27 s each on 16 vCPUs (AMD EPYC).", "HSE06-D3(BJ) single point, with a search for lower electronic states, 2 runs (126 atoms): 12 to 15 s each on one H200.", "ωB97M-V single point, with a search for lower electronic states, 2 runs (126 atoms): 25 to 28 s each on one H200.", "rev-vdW-DF2 single points on 5 structures in the DFT code, with a search for lower electronic states (134 atoms): 309 s on 16 vCPUs (Intel Xeon).", "RPBE single points on 5 structures in the DFT code, with a search for lower electronic states (134 atoms): 137 s on 16 vCPUs (AMD EPYC).", "HSE06-D3(BJ) single points on 5 structures in the DFT code, with a search for lower electronic states (134 atoms): 2,584 s on 16 vCPUs (Intel Xeon).", "ωB97M-V single points on 5 structures in the DFT code, with a search for lower electronic states (134 atoms): 6,454 s on 16 vCPUs (Intel Xeon).", "r²SCAN+rVV10 force constants by finite differences in the DFT code, 6 runs (126 to 134 atoms): 619 to 2,126 s each on 16 vCPUs (AMD EPYC, Intel Xeon).", "r²SCAN+rVV10 force constants by finite differences in the DFT code, 2 runs (8 atoms): 338 to 366 s each on 8 vCPUs (Intel Xeon).", "search for bound states with the learned potential PET-MAD and D3(BJ) (134 atoms): 228 s on 16 vCPUs (Intel Xeon).", "search for low forms with the learned potential PET-MAD and D3(BJ) (126 atoms): 1,350 s on 16 vCPUs (AMD EPYC).", "r²SCAN+rVV10 relaxation of a molecule in the DFT code, with the learned potential OrbMol-v2 choosing the steps, 2 runs (8 atoms): 35 to 36 s each on 16 vCPUs (AMD EPYC).", "a run of the DFT code that needed more memory, 2 runs (8 atoms): 96 to 100 s each on 8 vCPUs (AMD EPYC).", "ωB97M-V single point of a molecule in the DFT code, with a search for lower electronic states, 2 runs (8 atoms): 15 to 22 s each on one H200."]}